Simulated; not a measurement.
{"formula": "BiCuOSe", "space_group": "P4/nmm", "property": "relaxed structure and ground state", "method": {"name": "AM05", "program": "VASP 6.6.1", "in_general": "The crystal is relaxed with density functional theory in VASP, a plane-wave PAW code, using AM05, a GGA functional, with spin. DFT starts from a learned potential's guess (PET-MAD or PET-OMat) where that lies near the starting structure, and from the starting structure too where the guess goes far. A few collinear magnetic orders are tried wherever a moment survives, and the relaxation keeps the starting symmetry unless such an order lowers it. All this is at 0 K, for perfectly ordered crystals, without zero-point energy, spin–orbit coupling, a Hubbard U or long-range dispersion forces. VASP gives the energies, forces and stresses, and our own optimiser moves the atoms and the cell, with the stress corrected for the finite cutoff.", "caveats": ["Spin–orbit coupling, which is left out, may narrow or close this gap. In our tests on 266 insulators with bismuth, pooled over methods from PBE and r²SCAN to hybrids and G₀W₀, it took 0.45 eV off the gap in the median, and up to 1.7."]}, "values": {"volume_Å3_per_atom": 16.94, "density_g_per_cm3": 9.01, "band_gap_eV": 0.3, "least_direct_gap_eV": 0.38, "magnetic_order": "none"}, "structure": {"origin_choice": 2, "cell": {"a": 3.899, "c": 8.915}, "sites": [["Bi", "2c", 0.25, 0.25, 0.3583], ["Cu", "2a", 0.75, 0.25, 0], ["O", "2b", 0.75, 0.25, 0.5], ["Se", "2c", 0.25, 0.25, 0.8275]], "relaxed_in": "AM05", "starting_structure": "a calculated one from the Materials Project", "before_relaxation": {"space_group": "P4/nmm", "origin_choice": 2, "cell": {"a": 3.95, "c": 9.068}, "sites": [["Bi", "2c", 0.25, 0.25, 0.3602], ["Cu", "2a", 0.75, 0.25, 0], ["O", "2b", 0.75, 0.25, 0.5], ["Se", "2c", 0.25, 0.25, 0.8272]]}}, "notes_on_the_results": {"notes": ["Relaxed BiCuOSe: space group P4/nmm, 8 atoms in the primitive cell, 16.94 Å³ per atom, 9.01 g/cm³", "Neighbours: Bi has 4 O at 2.32 Å and 4 Se at 3.22 Å. Cu has 4 Se at 2.48 Å and 4 Cu at 2.76 Å [CuSe₄ tetrahedron, angles 103 to 113°]. O has 4 Bi at 2.32 Å. Se has 4 Cu at 2.48 Å and 4 Bi at 3.22 Å. The shortest Bi–Bi distance is 3.74 Å and Bi–Cu 3.74 Å.", "Elemental O couldn't be calculated in AM05, so there is no formation energy.", "Magnetism: no moments survive from a start with parallel spins.", "Band gap (AM05): 0.30 eV, indirect, from a point near k = (0.17, 0.17, 0) to Z. The least direct gap is 0.38 eV, at Z. Spin–orbit coupling, which is left out, may narrow or close this gap. In our tests on 266 insulators with bismuth, pooled over methods from PBE and r²SCAN to hybrids and G₀W₀, it took 0.45 eV off the gap in the median, and up to 1.7. Here k is in the reciprocal axes of the conventional cell."]}, "run_times": {"this_calculation": ["VASP, AM05 single point, 2 runs (8 atoms): 28 s (144 k-points) and 76 s (32 k-points, spin-polarised, light settings) on 16 vCPUs (AMD EPYC).", "The learned potential PET-OMat, finite-difference Hessian to precondition DFT's relaxation, 2 runs (8 atoms): 7 to 9 s each on 4 vCPUs (Intel Xeon).", "VASP, AM05 relaxation, 2 runs (8 atoms): 86 s (72 k-points, 4 steps) and 1.7 min (144 k-points, 3 steps) on 16 vCPUs (AMD EPYC).", "VASP, AM05 single point with band energies (8 atoms, 144 k-points, bands at 136 k-points): 88 s on 16 vCPUs (AMD EPYC).", "Together these used 1.7 vCPU-hours."]}}